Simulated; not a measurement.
{"formula": "CsCr(PO4)2", "space_group": "C2/m", "property": "relaxed structure and formation energy", "method": {"name": "r²SCAN+U (U = 1 eV on Cr)", "program": "dft", "known_error": "On oxides and halides with a U in our tests, it missed measured formation enthalpies by 0.03 eV per atom and volumes by 1% on average. Its competing phases and elements may have used any of our builds. Put on one zero, their energies agreed within 0.13 meV per atom in nine of ten, but about one magnetic run in fifty ended in another state."}, "notes": ["A learned potential took the relaxation's first steps, and DFT finished it. No distortion of lower symmetry was looked for, except any that an order of spins or orbitals brings, so the crystal may be unstable against one.", "The hull is built from a list of measured and predicted phases of these elements, in the same method. Most of those were relaxed by a learned potential and then loosely by DFT, which in a few left the potential's cell as it was.", "The energies of the metals with a U, and of O₂, F₂ and Cl₂, each have a shift that is fitted to measured formation enthalpies.", "A label such as O1 counts that element's sites, in the structure's order.", "The formation energy is relative to bcc Cs, Cr's fitted energy, black P (measured enthalpies usually start from red P or else from white P, which lies higher) and O₂'s fitted energy.", "Our list of phases has no other structure of this formula, so none was compared.", "r²SCAN+U can choose the wrong magnetic order, or give one to a crystal that really has none."], "caution": "Some of these results are doubtful; see the notes after them.", "structure": {"cell": {"a": 8.085, "b": 5.123, "c": 8.772, "beta": 95.56}, "sites": [["Cs", "2a", 0, 0, 0], ["Cr", "2c", 0, 0, 0.5], ["P", "4i", 0.3714, 0, 0.6748], ["O", "4i", 0.2288, 0, 0.5432], ["O", "4i", 0.3197, 0, 0.8333], ["O", "8j", 0.0183, 0.2578, 0.3498]], "relaxed_in": "r²SCAN+U (U = 1 eV on Cr)", "before_relaxation": {"source": "a calculated one from the Alexandria database", "space_group": "C2/m", "cell": {"a": 8.254, "b": 5.222, "c": 8.787, "beta": 95.77}, "sites": [["Cs", "2a", 0, 0, 0], ["Cr", "2c", 0, 0, 0.5], ["P", "4i", 0.3717, 0, 0.6773], ["O", "4i", 0.2313, 0, 0.5453], ["O", "4i", 0.322, 0, 0.8381], ["O", "8j", 0.0193, 0.2609, 0.3449]]}}, "values": {"formation_energy_eV_per_atom": -2.236, "energy_above_hull_meV_per_atom": 99, "band_gap_eV": 0.0, "states_at_fermi_level_per_eV_per_atom": 0.2, "unenhanced_sommerfeld_coefficient_mJ_per_K2_per_mol_of_atoms": 0.46, "density_g_per_cm3": 3.44, "volume_Å3_per_atom": 15.07, "magnetic_order": "ferromagnetic", "kind_of_order_is_decided_in_this_method": false, "net_moment_μB_per_formula_unit": 1.0, "dimensions_of_bonding": 3, "is_polar": false, "nearest_neighbours_Å": {"P–O": 1.49, "Cr–O": 1.85, "Cs–O": 3.09}, "neighbours": {"Cs": "10 O (2 at 3.09, 4 at 3.23 and 4 at 3.33 Å)", "Cr": "6 O (2 at 1.85 and 4 at 1.88 Å) [CrO₆ octahedron]", "P": "4 O (1 at 1.49, 1 at 1.55 and 2 at 1.56 Å)", "O1": "1 P at 1.55 Å and 1 Cr at 1.85 Å (P–O–Cr 144°)", "O2": "1 P at 1.49 Å and 3 Cs (1 at 3.09 and 2 at 3.23 Å)", "O3": "1 P at 1.56 Å, 1 Cr at 1.88 Å (P–O–Cr 138°) and 1 Cs at 3.33 Å"}, "lowest_mixture_of_other_formulas": [{"formula": "CsCrP2O7", "space_group": "P2_1/c", "share_of_atoms": 0.917, "formation_energy_eV_per_atom": -2.547, "structure_is_from": "the Materials Project"}, {"formula": "O2", "share_of_atoms": 0.083}], "energy_above_that_mixture_meV_per_atom": 99}, "notes_on_the_results": {"notes": ["The states at the Fermi level are averaged over about 0.1 eV. Its bands overlap so little that this average may be what gives it most of them, so they and the Sommerfeld coefficient are only rough.", "Through its 6 O, Cr shares corners with 6 P. Through its 4 O, P shares corners with 3 Cr. That count leaves out Cs.", "The relaxed crystal is itself among the listed phases, one from Alexandria.", "The magnetic order is undecided, since the lowest states are too close to rank with confidence.", "Occupations of the d shells' natural orbitals, out of 1 for each spin, with U = 1 eV on Cr: Cr, majority 0.95, 0.63 × 2, 0.39, 0.38 and minority 0.32 × 2, 0.19 × 2, 0.14.", "The electrons with a U may settle in several states, and this is the lowest that a search found in this cell.", "It has no gap, as the valence and conduction bands overlap, by at least 0.04 eV.", "The crystal comes out as a metal with its U, which suits insulators: a U favours moments, and an order of charges or orbitals that would open a gap can be missed."]}, "run_times": {"relaxation_and_ground_state": ["The learned potential PET-OMat, first guess at the structure, which DFT may not use (12 atoms): 10 s on 4 vCPUs (Intel Xeon).", "r²SCAN+U single point, 18 runs (12 atoms): from 8 s (36 k-points, spin-polarised, light settings) to 30 s (50 k-points, spin-polarised) on 4 vCPUs, summing to 4.7 min.", "r²SCAN+U single point, 13 runs (spin-polarised): from 6 s (24 atoms, 54 k-points, light settings) to 43 s (24 atoms, 240 k-points) on 16 vCPUs (AMD EPYC), summing to 3.5 min.", "r²SCAN+U search for the lowest filling of the orbitals, 2 runs (12 atoms, 18 k-points, spin-polarised, light settings): 7 to 10 s each on 4 vCPUs (AMD EPYC).", "r²SCAN+U relaxation, 3 runs (spin-polarised): from 19 s to 29 s (both of those: 24 atoms, 54 k-points, 6 steps) on 16 vCPUs (AMD EPYC), summing to 70 s.", "r²SCAN+U single point with band energies, 4 runs (12 atoms, 480 k-points, spin-polarised): from 12 s (bands at 10 k-points) to 32 s (bands at 324 k-points) on 16 vCPUs (AMD EPYC), summing to 79 s.", "Together these used 1.9 vCPU-hours."]}}